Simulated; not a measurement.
{"series": "Hf0.5Zr0.5O2 with 2n Ho on cation sites and n anion vacancies, in a cell of 32 formula units, stress-free", "what_changes": "the number n", "about": "These values are gathered from the members' own records, and the series may have further members that aren't given here. A pair of members is compared in the methods that have both. The methods disagree on it if two put it in opposite orders, each by more than any stated margin, and it's otherwise too close to tell if one is within that margin. Signs are counted likewise. A percentage is null where the mean size is within the margin. Agreement between methods doesn't show that they're right.", "quantities": [{"quantity": "the monoclinic (P2₁/c) phase's energy over the polar phase's, in meV per formula unit"}, {"quantity": "the tetragonal (P4₂/nmc) phase's energy over the polar phase's, in meV per formula unit"}, {"quantity": "the polar phase's gap, in eV", "methods_and_checks": ["DFT, from structures that the learned potential PET-MAD proposed. Each semilocal functional has its own relaxations, and any other method is a single point on those of r²SCAN+rVV10. The gap counts a defect's level. The nearest checks against measurements follow. The HSE06 gap, against a film of Hf0.5Zr0.5O2: 6% too high on 1 value (mark 10%). This met our marks."], "agreement": {"margin": 0.03, "all methods": {"on_each_pair's_order": {"agree": 5, "disagree": 0, "too_close_to_tell": 1}}, "r²SCAN against r²SCAN+rVV10": {"on_each_pair's_order": {"agree": 5, "disagree": 0, "too_close_to_tell": 1}, "mean_difference": 0.0375, "mean_absolute_difference_as_percent_of_the_mean_size": 0.9}, "PBEsol against r²SCAN+rVV10": {"on_each_pair's_order": {"agree": 5, "disagree": 0, "too_close_to_tell": 1}, "mean_difference": -0.46, "mean_absolute_difference_as_percent_of_the_mean_size": 11.0}, "LDA against r²SCAN+rVV10": {"on_each_pair's_order": {"agree": 5, "disagree": 0, "too_close_to_tell": 1}, "mean_difference": -0.465, "mean_absolute_difference_as_percent_of_the_mean_size": 11.1}, "HSE06 against r²SCAN+rVV10": {"on_each_pair's_order": {"agree": 5, "disagree": 0, "too_close_to_tell": 1}, "mean_difference": 1.12, "mean_absolute_difference_as_percent_of_the_mean_size": 26.7}}}, {"quantity": "the barrier to uniform reversal by the tetragonal structure, in meV per formula unit"}, {"quantity": "the barrier to uniform reversal across the cation planes, in meV per formula unit"}, {"quantity": "the barrier on the lowest free path found, in meV per formula unit"}, {"quantity": "the polarisation that reverses by the tetragonal structure, in μC/cm²", "methods_and_checks": ["DFT, from structures that the learned potential PET-MAD proposed. Each semilocal functional has its own relaxations, and any other method is a single point on those of r²SCAN+rVV10. The nearest checks against measurements follow, for r²SCAN+rVV10. The polarisation by the tetragonal route, against spontaneous ones inferred from Y-doped HfO2 films: 12% off on 3 values (mark 20%). This met our marks. That polarisation, against √3 times the remanent one of (111) HfO2 films with Ce, Y or Zr: 2.1 times as large on 5 values (mark 20%); the changes are 46% off; 2 of 2 go the right way. This missed our marks. A remanent value counts only the part of a film that is polar and switches."], "agreement": {"margin": 0.3, "all methods": {"on_each_pair's_order": {"agree": 1, "disagree": 0}}, "r²SCAN against r²SCAN+rVV10": {"on_each_pair's_order": {"agree": 1, "disagree": 0}, "mean_difference": -1.7, "mean_absolute_difference_as_percent_of_the_mean_size": 3.3}, "PBEsol against r²SCAN+rVV10": {"on_each_pair's_order": {"agree": 1, "disagree": 0}, "mean_difference": 0.65, "mean_absolute_difference_as_percent_of_the_mean_size": 1.3}, "LDA against r²SCAN+rVV10": {"on_each_pair's_order": {"agree": 1, "disagree": 0}, "mean_difference": 2.75, "mean_absolute_difference_as_percent_of_the_mean_size": 5.4}}}, {"quantity": "the polarisation that reverses across the cation planes, in μC/cm²", "methods_and_checks": ["DFT, from structures that the learned potential PET-MAD proposed. Each semilocal functional has its own relaxations, and any other method is a single point on those of r²SCAN+rVV10. The nearest checks against measurements follow, for r²SCAN+rVV10. The polarisation by the tetragonal route, against spontaneous ones inferred from Y-doped HfO2 films: 12% off on 3 values (mark 20%). This met our marks. That polarisation, against √3 times the remanent one of (111) HfO2 films with Ce, Y or Zr: 2.1 times as large on 5 values (mark 20%); the changes are 46% off; 2 of 2 go the right way. This missed our marks. A remanent value counts only the part of a film that is polar and switches."], "agreement": {"margin": 0.3, "all methods": {"on_each_pair's_order": {"agree": 3, "disagree": 0}}, "r²SCAN against r²SCAN+rVV10": {"on_each_pair's_order": {"agree": 3, "disagree": 0}, "mean_difference": 0.867, "mean_absolute_difference_as_percent_of_the_mean_size": 1.3}, "PBEsol against r²SCAN+rVV10": {"on_each_pair's_order": {"agree": 3, "disagree": 0}, "mean_difference": -0.2, "mean_absolute_difference_as_percent_of_the_mean_size": 0.3}, "LDA against r²SCAN+rVV10": {"on_each_pair's_order": {"agree": 1, "disagree": 0}, "mean_difference": -0.35, "mean_absolute_difference_as_percent_of_the_mean_size": 0.5}}}]}